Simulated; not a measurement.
{"formula": "TbBi2O4I", "space_group": "P4/mmm", "property": "band gap under pressure", "method": {"name": "r²SCAN, from cells of slightly less and more volume with the shape and atoms relaxed, at 0 K", "program": "our DFT code", "known_error": "In our tests of r²SCAN on nine mostly stiff crystals without moments, the gap's dE/d ln V was on average 1.0 eV from the measured one and its dE/dP 7 meV per GPa, though a soft crystal's error per GPa can be many times that; none of those tests used our PAW files with 4f in the core."}, "notes": ["With 4f held in the core, the band edges are those of the other electrons, and the real crystal may have a 4f level between them.", "The slopes leave out spin–orbit coupling, which can change them.", "The remaining notes are on the crystal's structure and ground state.", "Tb is calculated as trivalent, with its 4f electrons held in the core, so their moment and levels are left out. Its PAW file is pslibrary's, regenerated with an added f projector that was set by agreement with VASP.", "Tb's filled 4f level can really lie above the anions' bands, and narrow the gap greatly.", "The gap in r²SCAN is typically 20 to 30% too narrow, by our tests.", "With spin–orbit coupling a gap in r²SCAN is usually too narrow, so it needn't be nearer the real one than the gap without."], "values": {"gap_slope_with_pressure_meV_per_GPa": 103, "gap_slope_with_log_volume_eV": -6.82, "least_direct_gap_slope_with_log_volume_eV": -7.55, "hydrostatic_bulk_modulus_GPa": 66.0}, "structure": {"cell": {"a": 3.918, "c": 9.684}, "sites": [["Tb", "1a", 0, 0, 0], ["Bi", "2h", 0.5, 0.5, 0.2549], ["O", "4i", 0, 0.5, 0.1426], ["I", "1b", 0, 0, 0.5]], "relaxed_in": "r²SCAN", "starting_structure": "a measured one from the Crystallography Open Database"}, "ground_state": {"method": "r²SCAN", "program": "Our DFT code, and our DFT code for spin–orbit coupling", "energy_above_hull_meV_per_atom": 0, "band_gap_eV": 1.74, "band_gap_with_spin_orbit_eV": 1.33, "magnetic_order_without_4f_moments": "none"}, "notes_on_the_results": {"notes": ["With 2% less and more volume (steps of 0.02 in ln V), and the shape and atoms relaxed, the pressure changes by +1.39 and −1.25 GPa, which is a bulk modulus of 66.0 GPa. Each 1% of volume changes a by 0.18% and c by 0.64%.", "The r²SCAN gap changes by +131 meV when squeezed and by −142 meV when stretched, so dE/d ln V is −6.82 eV and dE/dP is 103.3 meV per GPa.", "The least direct gap changes by +145 meV when squeezed and by −157 meV when stretched, so its dE/d ln V is −7.55 eV and its dE/dP is 114.3 meV per GPa.", "The remaining notes are on the crystal's structure and ground state.", "The earlier builds can't add it with PAW files that hold 4f electrons in the core. The two runs' gaps are 1.32 eV with the coupling and 1.74 eV without it, and the gap that is given adds that change to the ground state's own."]}, "run_times": {"this_property": ["Our DFT code, r²SCAN relaxation in a fixed cell, 5 runs (8 atoms, 256 k-points): from 11 s (1 step) to 19 s (4 steps) on 4 vCPUs (AMD EPYC), summing to 78 s.", "Our DFT code, r²SCAN single point with band energies, 3 runs (8 atoms, 64 k-points, bands at 24 k-points): 7 to 8 s each on 4 vCPUs (AMD EPYC), summing to 22 s.", "Together these used 6.7 vCPU-minutes."]}}